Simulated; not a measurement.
{"formula": "Sc2O2(SeO3)", "space_group": "P2_1/c", "property": "refractive index and optical absorption", "method": {"name": "r²SCAN by independent particles, moved to HSE06's gap, without excitons, local fields, phonons or spin–orbit coupling", "program": "dft", "known_error": "In our tests on 54 crystals with direct gaps over 1.2 eV, it missed the refractive index measured below the gap by 3% on average, while Abbe numbers were about a quarter too high, and absorption near the edge was often only half the measured."}, "notes": ["The remaining notes are on the crystal's structure and ground state.", "The gap in r²SCAN is typically 20 to 30% too narrow, by our tests."], "structure": {"cell": {"a": 7.9, "b": 5.277, "c": 11.22, "beta": 113.14}, "sites": [["Sc", "4e", 0.0191, 0.0453, 0.1503], ["Sc", "4e", 0.1984, 0.0199, 0.4989], ["Se", "4e", 0.4047, 0.109, 0.8346], ["O", "4e", 0.0365, 0.7498, 0.5323], ["O", "4e", 0.1118, 0.6386, 0.8209], ["O", "4e", 0.2584, 0.1394, 0.9145], ["O", "4e", 0.2672, 0.2341, 0.6867], ["O", "4e", 0.4531, 0.6473, 0.1008]], "relaxed_in": "r²SCAN", "starting_structure": "a calculated one from the Materials Cloud three-dimensional crystals database, as copied in the data set Massive Atomic Diversity"}, "values": {"refractive_index_at_long_wavelengths": 1.9, "electronic_permittivity": 3.63, "refractive_index_at_589_nm": 1.94, "refractive_index_at_589_nm_by_polarisation": {"along b": 1.9, "along a": 1.93, "perpendicular to the ab plane": 1.98}, "birefringence_at_long_wavelengths": 0.076, "birefringence_at_589_nm": 0.081, "abbe_number": 38, "onset_of_direct_absorption_at_1_per_μm_eV": 5.99, "onset_above_band_gap_eV": 0.16, "onset_of_direct_absorption_at_10_per_μm_eV": 6.18, "direct_absorption_at_589_nm_per_μm": 0, "efficiency_of_an_ideal_solar_cell_0.5_μm_thick_by_direct_absorption_percent": 0.0}, "ground_state": {"method": "r²SCAN", "program": "dft", "energy_above_hull_meV_per_atom": 0, "magnetic_order": "none"}, "notes_on_the_results": {"notes": ["Every transition is moved up by 1.13 eV, which makes the least direct gap 5.89 eV, as in HSE06. The band gap in HSE06 is 5.82 eV, and without phonons nothing is absorbed between the two.", "The transition across r²SCAN's least direct gap, at Γ, is forbidden or nearly so: its Kane energy 2|p|²/m is under 0.01 eV. The first transition at that point whose mean Kane energy is 1 eV or more lies 0.53 eV higher.", "Some polarisation reaches 1 per μm at 5.95 eV, and at 6.09 eV all of them do, a spread of 0.14 eV. The first polarisation lies at 12° from c and the last along b, 90° apart.", "Up to 13 eV, the mean ε₂, smoothed, has peaks of 5.6 at 7.7 eV and 3.3 at 11.9 eV.", "The onsets share the error of HSE06's gap. In our tests on crystals other than halides to which it gave 4 to 6 eV, HSE06 missed 14 measured band gaps by 0.4 eV on average, nearly always too narrow, and 28 edges of absorption by as much, either way."]}, "run_times": {"this_property": ["HSE06 single point with band energies (32 atoms, 12 k-points, bands at 1 k-point): 22 s on 16 vCPUs (AMD EPYC).", "r²SCAN single point with independent-particle optics (32 atoms, 36 k-points, 134 empty bands): 8.3 min on 4 vCPUs (AMD EPYC).", "r²SCAN single point with independent-particle optics (32 atoms, 36 k-points, 1 k-point for the optics, 100 empty bands): 13 s on 16 vCPUs (AMD EPYC).", "Together these used 43 vCPU-minutes."]}}